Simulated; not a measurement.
{"formula": "Ta2SeS2", "space_group": "P2_1/m", "property": "optical response and colour of a metal", "method": {"name": "r²SCAN", "program": "dft", "known_error": "In our tests on 21 metals, its reflectance near 633 nm missed the measured one by 4 percentage points in the median, but by 19 to 28 in copper, TiN and AuAl₂, and in an earlier test by 38 in VN."}, "notes": ["The spectrum is that of independent particles, without local fields or spin–orbit coupling. The free electrons' damping isn't calculated, but taken as 0.1 eV. The transitions between bands are smeared by 0.1 eV, and their lifetimes, which would smooth peaks and dips, are left out.", "A reflectance is a flat surface's at normal incidence, and the colour is that of its mirror reflection in daylight. They and ε are means over polarisations. The film is free-standing and has that mean ε, and the sunlight is AM1.5G. The sphere is far smaller than the wavelength, and a value for a range is a mean over photon energy. The dip is the lowest clear local minimum from 390 to 750 nm, and its place is only rough.", "The lowest plasmon is taken as the first energy at which ε₁ rises through zero with an ε₂ under 2, or under 5 if that zero is sharp. The strongest peak of energy loss can lie far higher. Over 8 eV ε₁ often grazes zero, so the plasmon can be many eV wide, and another zero could have counted. Its energy hasn't been tested against measurement."], "structure": {"cell": {"a": 6.346, "b": 3.401, "c": 9.041, "beta": 104.09}, "sites": [["Ta", "2e", 0.1203, 0.25, 0.1312], ["Ta", "2e", 0.3261, 0.25, 0.5096], ["Se", "2e", 0.9731, 0.25, 0.659], ["S", "2e", 0.5136, 0.25, 0.3019], ["S", "2e", 0.7381, 0.25, 0.0101]], "relaxed_in": "r²SCAN", "starting_structure": "a calculated one from the Alexandria database"}, "values": {"unscreened_plasma_energy_of_free_electrons_eV": 2.05, "least_unscreened_plasma_energy_over_polarisations_eV": 0.73, "polarisation_of_plasmon_and_onset": "in the direction in which the crystal conducts best", "lowest_plasmon_eV": 22.4, "interband_onset_eV": null, "reflectance_percent": {"450 nm": 36, "550 nm": 35, "633 nm": 31, "650 nm": 30}, "permittivity_at_633_nm": {"ε1": 8.5, "ε2": 5.5}, "dip_in_reflectance": {"wavelength_nm": 660, "reflectance_percent": 30}, "interband_ε2": {"0.5 eV": 35, "0.75 eV": 18, "1 eV": 13, "1.25 eV": 11, "1.5 eV": 8.4, "2 eV": 5.7, "3 eV": 9.6, "5 eV": 8.8}, "colour_CIELAB": {"L*": 65, "a*": -2, "b*": -2, "C*": 3}, "sunlight_absorbed_by_an_opaque_piece_percent": 61, "daylight_through_a_10_nm_film_percent": 46, "width_of_hyperbolic_range_eV": 0.0, "absorption_of_a_small_sphere_in_water_um2_per_um3": {"400 to 700 nm": 10, "700 to 1350 nm": 7.3}, "mean_interband_ε2_from_800_to_2500_nm": 15}, "ground_state": {"method": "r²SCAN", "program": "dft", "energy_above_hull_meV_per_atom": 28, "magnetic_order": "none"}, "notes_on_the_results": {"notes": ["The free electrons' plasma energy is 2.05 eV (2.9 along b, 1.9 at 39° from c and 0.7 at 25° from a). The plasmon is given for light polarised in the direction in which the crystal conducts best. That polarisation's ε₁ first rises through zero at 1.59 eV, but with an ε₂ of 9.6 that is too damped to count as a plasmon. The lowest zero that is sharp, or has little loss, is the plasmon at 22.40 eV.", "Up to 8 eV, the mean ε₂ of the transitions between bands has local peaks of 10 at 3.6 eV and 10 at 6.4 eV. For light polarised in the direction in which the crystal conducts best, the ε₂ of the transitions between bands is already over 1 at 0.3 eV, the lowest energy that is looked at, so no onset is given. A clear window, in which it stays under 1 just above the plasmon, is looked for only where the plasmon lies under 5 eV.", "At 633 nm, depending on the polarisation, the reflectance runs from 30 to 33%, a contrast of 3 points.", "Between 0.5 and 5 eV, a small sphere of it in water absorbs with its most prominent peak at 1.72 eV, where its cross-section for each volume is 10 μm² per μm³ and ε is 0.78 + 8.7i for the polarisation that absorbs most. By 5 eV that cross-section has risen further, to 33. The sphere's plasmon needs ε₁ near −3.5 and a small ε₂.", "From 0.3 eV, the lowest energy that is looked at, to 1.58 eV, ε₁ is negative for one polarisation and positive for another, and that is the widest of several such stretches. But to count as hyperbolic it has to be larger in size than ε₂ in both, and no such range is 0.05 eV wide. Within that stretch it comes nearest at 0.64 eV, where ε is −34 + 41i along b and 8.7 + 7.5i at 36° from a."]}, "run_times": {"this_property": ["r²SCAN single point with independent-particle optics (10 atoms, 336 k-points, 76 empty bands, k·p interpolation between the k-points): 28 min on 16 vCPUs (AMD EPYC)."]}}